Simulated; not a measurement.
{"material": "amorphous Ta₀.₇La₀.₃O₁.₆N₀.₄ on 4H-SiC", "family": "amorphous insulators on GaN and silicon carbide", "design": {"channel": "4H-SiC", "host": "Ta", "guest": "La", "share": 0.3, "nitrogen": 0.2}, "what": "one periodic stack of amorphous Ta₀.₇La₀.₃O₁.₆N₀.₄ and 4H-SiC(0001), with two interfaces", "formula": "La9Ta21C120H24N14O57Si120", "method": "Quenched from the melt with the learned potential PET-MAD, and partly relaxed in r²SCAN with the channel's inner planes held. The barriers use this stack's line-up, HSE06 edges for the channel, and dielectric-dependent PBE0 edges for the vibrating glass. The channel is two mirrored halves, whose backs are capped with hydrogen and face each other across a gap.", "check_against_measurements": {"summary": "Barriers for holes were compared with 18 photoemission values from three groups, mostly of simple oxides on GaN. A change of insulator within one group's values was 0.63 eV off, against 1.03 eV for predicting no change, but among the metal oxides alone it was hardly better than predicting no change. Barriers for electrons failed the same check (1.6 eV off, no better than no change), and oxynitrides, the interface's own dipole and the other properties are unchecked.", "properties": {"barrier for holes": {"bar": "missed, with an error in a change of 0.63 eV, where 0.5 was allowed and predicting no change gives 1.03", "least_change_taken_as_resolved": "0.65 eV"}}, "failed": {"barrier for electrons": "an error in a change of 1.63 eV, against a bar of 0.50 and 1.60 for predicting no change"}}, "known_limit": "Against 12 measured cases on GaN and SiC, ten of this method's conduction edges were within about 0.8 eV, as often high as low. MgO's was about 3 eV too low, and that of an oxide of Al and Ti 1.5 eV too high. So a change in the barrier for electrons between insulators was no better than predicting none.", "caveats": ["By our own rule, a cell is partly crystallised if its cations' strongest Bragg peak is over half a perfect crystal's. Glassy ones have 0.15 to 0.4 of it, and some lie between.", "The hybrid's gaps of these glasses can miss those of real films by about 2 eV either way. Silica's is 9.9 eV against a measured 8.9 (Afanas'ev and Stesmans, 2000), and MgO's barriers on GaN are 2.3 eV for holes and 0.1 for electrons, against a measured 1.2 and 2.8 (Supardan and colleagues, 2019)."], "quench_ps": 13.8, "partly_crystallised": false, "strongest_bragg_peak_of_the_cations": 0.363, "barriers_ev": {"electrons": -0.009, "holes": 1.121}, "r2scan_gap_at_one_k_point_ev": 2.48, "largest_force_left_ev_angstrom": 0.125, "structure_from_learned_potential": {"lattice_angstrom": [[9.228, 5.328, 0.0], [-9.228, 5.328, 0.0], [0.0, 0.0, 44.741]], "sites_fractional": [["Si", 0.9982, 0.4965, 0.6105], ["Si", 0.1642, 0.836, 0.6153], ["Si", 0.9968, 0.0022, 0.6111], ["Si", 0.1663, 0.3349, 0.6127], ["Si", 0.3323, 0.6693, 0.6151], ["Si", 0.3269, 0.1642, 0.6138], ["Si", 0.4971, 0.5013, 0.6126], ["Si", 0.6641, 0.8318, 0.6103], ["Si", 0.4987, 0.0002, 0.6118], ["Si", 0.6662, 0.3323, 0.6115], ["Si", 0.8342, 0.6638, 0.6132], ["Si", 0.832, 0.1629, 0.6112], ["C", 0.1656, 0.6689, 0.5999], ["C", 0.331, 0.9997, 0.5994], ["C", 0.1659, 0.1678, 0.598], ["C", 0.3329, 0.5034, 0.5989], ["C", 0.4975, 0.8331, 0.5985], ["C", 0.4966, 0.3321, 0.6001], ["C", 0.667, 0.6647, 0.5989], ["C", 0.8302, 0.9977, 0.5967], ["C", 0.6652, 0.1659, 0.5978], ["C", 0.8317, 0.4988, 0.5977], ["C", 0.9986, 0.833, 0.5993], ["C", 0.9984, 0.3307, 0.5977], ["Si", 0.167, 0.6677, 0.557], ["Si", 0.3324, 0.9997, 0.5567], ["Si", 0.1669, 0.167, 0.5562], ["Si", 0.3332, 0.501, 0.5567], ["Si", 0.4991, 0.8331, 0.5562], ["Si", 0.4987, 0.3327, 0.5568], ["Si", 0.667, 0.6662, 0.5563], ["Si", 0.8329, 0.9997, 0.5554], ["Si", 0.6664, 0.1664, 0.5559], ["Si", 0.833, 0.4999, 0.5559], ["Si", 1.0, 0.8329, 0.5567], ["Si", 0.9999, 0.3327, 0.5559], ["C", 0.1667, 0.5, 0.5423], ["C", 0.3333, 0.8333, 0.5423], ["C", 0.1667, 1.0, 0.5423], ["C", 0.3333, 0.3333, 0.5423], ["C", 0.5, 0.6667, 0.5423], ["C", 0.5, 0.1667, 0.5423], ["C", 0.6667, 0.5, 0.5423], ["C", 0.8333, 0.8333, 0.5423], ["C", 0.6667, 1.0, 0.5423], ["C", 0.8333, 0.3333, 0.5423], ["C", 0.0, 0.6667, 0.5423], ["C", 0.0, 0.1667, 0.5423], ["Si", 0.1667, 0.5, 0.5], ["Si", 0.3333, 0.8333, 0.5], ["Si", 0.1667, 1.0, 0.5], ["Si", 0.3333, 0.3333, 0.5], ["Si", 0.5, 0.6667, 0.5], ["Si", 0.5, 0.1667, 0.5], ["Si", 0.6667, 0.5, 0.5], ["Si", 0.8333, 0.8333, 0.5], ["Si", 0.6667, 1.0, 0.5], ["Si", 0.8333, 0.3333, 0.5], ["Si", 0.0, 0.6667, 0.5], ["Si", 0.0, 0.1667, 0.5], ["C", 0.1667, 0.6667, 0.4859], ["C", 0.3333, 0.0, 0.4859], ["C", 0.1667, 0.1667, 0.4859], ["C", 0.3333, 0.5, 0.4859], ["C", 0.5, 0.8333, 0.4859], ["C", 0.5, 0.3333, 0.4859], ["C", 0.6667, 0.6667, 0.4859], ["C", 0.8333, 0.0, 0.4859], ["C", 0.6667, 0.1667, 0.4859], ["C", 0.8333, 0.5, 0.4859], ["C", 0.0, 0.8333, 0.4859], ["C", 0.0, 0.3333, 0.4859], ["Si", 0.1667, 0.6667, 0.4437], ["Si", 0.3333, 0.0, 0.4437], ["Si", 0.1667, 0.1667, 0.4437], ["Si", 0.3333, 0.5, 0.4437], ["Si", 0.5, 0.8333, 0.4437], ["Si", 0.5, 0.3333, 0.4437], ["Si", 0.6667, 0.6667, 0.4437], ["Si", 0.8333, 0.0, 0.4437], ["Si", 0.6667, 0.1667, 0.4437], ["Si", 0.8333, 0.5, 0.4437], ["Si", 0.0, 0.8333, 0.4437], ["Si", 0.0, 0.3333, 0.4437], ["C", 1.0, 0.5, 0.4297], ["C", 0.1667, 0.8333, 0.4297], ["C", 0.0, 0.0, 0.4297], ["C", 0.1667, 0.3333, 0.4297], ["C", 0.3333, 0.6667, 0.4297], ["C", 0.3333, 0.1667, 0.4297], ["C", 0.5, 0.5, 0.4297], ["C", 0.6667, 0.8333, 0.4297], ["C", 0.5, 1.0, 0.4297], ["C", 0.6667, 0.3333, 0.4297], ["C", 0.8333, 0.6667, 0.4297], ["C", 0.8333, 0.1667, 0.4297], ["Si", 1.0, 0.5, 0.3874], ["Si", 0.1667, 0.8333, 0.3874], ["Si", 0.0, 0.0, 0.3874], ["Si", 0.1667, 0.3333, 0.3874], ["Si", 0.3333, 0.6667, 0.3874], ["Si", 0.3333, 0.1667, 0.3874], ["Si", 0.5, 0.5, 0.3874], ["Si", 0.6667, 0.8333, 0.3874], ["Si", 0.5, 1.0, 0.3874], ["Si", 0.6667, 0.3333, 0.3874], ["Si", 0.8333, 0.6667, 0.3874], ["Si", 0.8333, 0.1667, 0.3874], ["C", 0.1667, 0.6667, 0.3733], ["C", 0.3333, 0.0, 0.3733], ["C", 0.1667, 0.1667, 0.3733], ["C", 0.3333, 0.5, 0.3733], ["C", 0.5, 0.8333, 0.3733], ["C", 0.5, 0.3333, 0.3733], ["C", 0.6667, 0.6667, 0.3733], ["C", 0.8333, 0.0, 0.3733], ["C", 0.6667, 0.1667, 0.3733], ["C", 0.8333, 0.5, 0.3733], ["C", 0.0, 0.8333, 0.3733], ["C", 0.0, 0.3333, 0.3733], ["H", 0.1667, 0.6667, 0.3494], ["H", 0.3333, 0.0, 0.3494], ["H", 0.1667, 0.1667, 0.3494], ["H", 0.3333, 0.5, 0.3494], ["H", 0.5, 0.8333, 0.3494], ["H", 0.5, 0.3333, 0.3494], ["H", 0.6667, 0.6667, 0.3494], ["H", 0.8333, 0.0, 0.3494], ["H", 0.6667, 0.1667, 0.3494], ["H", 0.8333, 0.5, 0.3494], ["H", 0.0, 0.8333, 0.3494], ["H", 0.0, 0.3333, 0.3494], ["Si", 0.9994, 0.5008, 0.9992], ["Si", 0.166, 0.8343, 0.9995], ["Si", 0.0012, 0.9987, 0.9987], ["Si", 0.1639, 0.3321, 0.0005], ["Si", 0.3326, 0.6673, 0.9991], ["Si", 0.336, 0.1701, 0.0005], ["Si", 0.4995, 0.502, 0.0009], ["Si", 0.6642, 0.8338, 0.0001], ["Si", 0.4998, 0.0032, 0.999], ["Si", 0.6692, 0.3362, 0.001], ["Si", 0.8322, 0.6692, 0.0002], ["Si", 0.8325, 0.1671, 0.0015], ["C", 0.167, 0.6672, 0.0133], ["C", 0.334, 0.002, 0.0136], ["C", 0.1665, 0.1661, 0.0133], ["C", 0.3309, 0.4995, 0.0136], ["C", 0.4983, 0.8353, 0.0135], ["C", 0.5016, 0.3364, 0.0143], ["C", 0.6651, 0.6683, 0.0143], ["C", 0.8339, 0.9997, 0.0135], ["C", 0.6666, 0.1674, 0.0141], ["C", 0.8342, 0.5028, 0.0141], ["C", 0.9999, 0.8347, 0.0139], ["C", 0.9987, 0.3335, 0.0142], ["Si", 0.1668, 0.6668, 0.0558], ["Si", 0.3335, 0.0001, 0.056], ["Si", 0.1664, 0.1661, 0.0561], ["Si", 0.3327, 0.5, 0.0562], ["Si", 0.4994, 0.8337, 0.056], ["Si", 0.5004, 0.334, 0.0565], ["Si", 0.6665, 0.6671, 0.0564], ["Si", 0.8336, 0.9996, 0.0562], ["Si", 0.6665, 0.1665, 0.0565], ["Si", 0.8337, 0.5008, 0.0562], ["Si", 0.0, 0.8338, 0.0561], ["Si", 0.9998, 0.3335, 0.0564], ["C", 0.1667, 0.5, 0.0702], ["C", 0.3333, 0.8333, 0.0702], ["C", 0.1667, 1.0, 0.0702], ["C", 0.3333, 0.3333, 0.0702], ["C", 0.5, 0.6667, 0.0702], ["C", 0.5, 0.1667, 0.0702], ["C", 0.6667, 0.5, 0.0702], ["C", 0.8333, 0.8333, 0.0702], ["C", 0.6667, 1.0, 0.0702], ["C", 0.8333, 0.3333, 0.0702], ["C", 0.0, 0.6667, 0.0702], ["C", 0.0, 0.1667, 0.0702], ["Si", 0.1667, 0.5, 0.1126], ["Si", 0.3333, 0.8333, 0.1126], ["Si", 0.1667, 1.0, 0.1126], ["Si", 0.3333, 0.3333, 0.1126], ["Si", 0.5, 0.6667, 0.1126], ["Si", 0.5, 0.1667, 0.1126], ["Si", 0.6667, 0.5, 0.1126], ["Si", 0.8333, 0.8333, 0.1126], ["Si", 0.6667, 1.0, 0.1126], ["Si", 0.8333, 0.3333, 0.1126], ["Si", 0.0, 0.6667, 0.1126], ["Si", 0.0, 0.1667, 0.1126], ["C", 0.1667, 0.6667, 0.1266], ["C", 0.3333, 0.0, 0.1266], ["C", 0.1667, 0.1667, 0.1266], ["C", 0.3333, 0.5, 0.1266], ["C", 0.5, 0.8333, 0.1266], ["C", 0.5, 0.3333, 0.1266], ["C", 0.6667, 0.6667, 0.1266], ["C", 0.8333, 0.0, 0.1266], ["C", 0.6667, 0.1667, 0.1266], ["C", 0.8333, 0.5, 0.1266], ["C", 0.0, 0.8333, 0.1266], ["C", 0.0, 0.3333, 0.1266], ["Si", 0.1667, 0.6667, 0.1688], ["Si", 0.3333, 0.0, 0.1688], ["Si", 0.1667, 0.1667, 0.1688], ["Si", 0.3333, 0.5, 0.1688], ["Si", 0.5, 0.8333, 0.1688], ["Si", 0.5, 0.3333, 0.1688], ["Si", 0.6667, 0.6667, 0.1688], ["Si", 0.8333, 0.0, 0.1688], ["Si", 0.6667, 0.1667, 0.1688], ["Si", 0.8333, 0.5, 0.1688], ["Si", 0.0, 0.8333, 0.1688], ["Si", 0.0, 0.3333, 0.1688], ["C", 1.0, 0.5, 0.1828], ["C", 0.1667, 0.8333, 0.1828], ["C", 0.0, 0.0, 0.1828], ["C", 0.1667, 0.3333, 0.1828], ["C", 0.3333, 0.6667, 0.1828], ["C", 0.3333, 0.1667, 0.1828], ["C", 0.5, 0.5, 0.1828], ["C", 0.6667, 0.8333, 0.1828], ["C", 0.5, 1.0, 0.1828], ["C", 0.6667, 0.3333, 0.1828], ["C", 0.8333, 0.6667, 0.1828], ["C", 0.8333, 0.1667, 0.1828], ["Si", 1.0, 0.5, 0.2251], ["Si", 0.1667, 0.8333, 0.2251], ["Si", 0.0, 0.0, 0.2251], ["Si", 0.1667, 0.3333, 0.2251], ["Si", 0.3333, 0.6667, 0.2251], ["Si", 0.3333, 0.1667, 0.2251], ["Si", 0.5, 0.5, 0.2251], ["Si", 0.6667, 0.8333, 0.2251], ["Si", 0.5, 1.0, 0.2251], ["Si", 0.6667, 0.3333, 0.2251], ["Si", 0.8333, 0.6667, 0.2251], ["Si", 0.8333, 0.1667, 0.2251], ["C", 0.1667, 0.6667, 0.2392], ["C", 0.3333, 0.0, 0.2392], ["C", 0.1667, 0.1667, 0.2392], ["C", 0.3333, 0.5, 0.2392], ["C", 0.5, 0.8333, 0.2392], ["C", 0.5, 0.3333, 0.2392], ["C", 0.6667, 0.6667, 0.2392], ["C", 0.8333, 0.0, 0.2392], ["C", 0.6667, 0.1667, 0.2392], ["C", 0.8333, 0.5, 0.2392], ["C", 0.0, 0.8333, 0.2392], ["C", 0.0, 0.3333, 0.2392], ["H", 0.1667, 0.6667, 0.2631], ["H", 0.3333, 0.0, 0.2631], ["H", 0.1667, 0.1667, 0.2631], ["H", 0.3333, 0.5, 0.2631], ["H", 0.5, 0.8333, 0.2631], ["H", 0.5, 0.3333, 0.2631], ["H", 0.6667, 0.6667, 0.2631], ["H", 0.8333, 0.0, 0.2631], ["H", 0.6667, 0.1667, 0.2631], ["H", 0.8333, 0.5, 0.2631], ["H", 0.0, 0.8333, 0.2631], ["H", 0.0, 0.3333, 0.2631], ["O", 0.1686, 0.344, 0.6483], ["O", 0.3551, 0.8171, 0.7471], ["N", 0.323, 0.2071, 0.8314], ["Ta", 0.1855, 0.4969, 0.8147], ["Ta", 0.4849, 0.5562, 0.6897], ["Ta", 0.8069, 0.9605, 0.6732], ["O", 0.2824, 0.4599, 0.8511], ["O", 0.7966, 0.1555, 0.8479], ["O", 0.1166, 0.5824, 0.9042], ["O", 0.8992, 0.8188, 0.8309], ["O", 0.6034, 0.5704, 0.8385], ["N", 0.6696, 0.3025, 0.7552], ["O", 0.3573, 0.6799, 0.7984], ["O", 0.5767, 0.3579, 0.9117], ["N", 0.6346, 0.7362, 0.7068], ["O", 0.3558, 0.1863, 0.9638], ["Ta", 0.6675, 0.1618, 0.6721], ["La", 0.9902, 0.662, 0.8486], ["O", 0.993, 0.4927, 0.9633], ["O", 0.3461, 0.6656, 0.9621], ["O", 0.9277, 0.8989, 0.7541], ["Ta", 0.1322, 0.9664, 0.7563], ["N", 0.8299, 0.6824, 0.9622], ["Ta", 0.264, 0.8002, 0.7853], ["O", 0.491, 0.8238, 0.9129], ["La", 0.5276, 0.7568, 0.7625], ["Ta", 0.1408, 0.0409, 0.6779], ["O", 0.1922, 0.9606, 0.7127], ["La", 0.3081, 0.8172, 0.6908], ["O", 0.8199, 0.5585, 0.8063], ["Ta", 0.8965, 0.5382, 0.6781], ["O", 0.3022, 0.1495, 0.6507], ["O", 0.6572, 0.6846, 0.9138], ["O", 0.692, 0.0254, 0.7659], ["Ta", 0.7977, 0.7433, 0.7275], ["O", 0.0239, 0.3434, 0.798], ["Ta", 0.9884, 0.1614, 0.9405], ["O", 0.3085, 0.427, 0.7898], ["O", 0.5287, 0.1707, 0.8531], ["Ta", 0.3347, 0.0246, 0.8334], ["O", 0.3207, 0.5415, 0.7057], ["O", 0.0611, 0.2689, 0.9024], ["La", 0.25, 0.8301, 0.92], ["O", 0.9537, 0.7624, 0.9071], ["O", 0.9208, 0.8937, 0.6974], ["Ta", 0.7065, 0.2276, 0.8706], ["La", 0.072, 0.3556, 0.691], ["N", 0.9867, 0.0086, 0.6489], ["O", 0.145, 0.1844, 0.7005], ["Ta", 0.4957, 0.1927, 0.9367], ["O", 0.0704, 0.6095, 0.6981], ["O", 0.6677, 0.3318, 0.9644], ["O", 0.8144, 0.3473, 0.694], ["O", 0.2201, 0.8794, 0.8603], ["Ta", 0.7385, 0.6847, 0.8105], ["O", 0.6752, 0.3259, 0.6483], ["N", 0.9968, 0.0029, 0.9588], ["O", 0.926, 0.2953, 0.7415], ["O", 0.496, 0.5148, 0.9639], ["O", 0.3393, 0.6866, 0.6512], ["O", 0.6949, 0.6504, 0.764], ["O", 0.8338, 0.1602, 0.9631], ["N", 0.8182, 0.1396, 0.6494], ["Ta", 0.1647, 0.4558, 0.8859], ["Ta", 0.7304, 0.1648, 0.7373], ["O", 0.8084, 0.4272, 0.8731], ["O", 0.8248, 0.5936, 0.7144], ["O", 0.4295, 0.9444, 0.8111], ["La", 0.462, 0.3935, 0.8688], ["O", 0.8412, 0.6432, 0.65], ["O", 0.6806, 0.8276, 0.8027], ["N", 0.6536, 0.8357, 0.9612], ["La", 0.9203, 0.505, 0.7668], ["La", 0.8623, 0.0702, 0.805], ["O", 0.3517, 0.5136, 0.9067], ["O", 0.827, 0.0043, 0.916], ["O", 0.1401, 0.3112, 0.9636], ["N", 0.5341, 0.1206, 0.7084], ["O", 0.0855, 0.113, 0.7831], ["Ta", 0.6377, 0.9747, 0.9349], ["O", 0.4993, 0.5135, 0.6494], ["O", 0.0661, 0.4735, 0.8519], ["O", 0.5117, 0.4164, 0.7093], ["Ta", 0.2786, 0.2413, 0.7922], ["O", 0.6631, 0.8281, 0.6473], ["N", 0.7435, 0.0582, 0.7013], ["Ta", 0.8482, 0.8147, 0.9329], ["O", 0.9876, 0.4859, 0.647], ["O", 0.165, 0.853, 0.6522], ["La", 0.8473, 0.5037, 0.929], ["N", 0.5138, 0.022, 0.9597], ["O", 0.3678, 0.0726, 0.9083], ["Ta", 0.5073, 0.2562, 0.7317], ["O", 0.5053, 0.0121, 0.6491], ["N", 0.3362, 0.1735, 0.7565], ["O", 0.6767, 0.1601, 0.9111], ["O", 0.0922, 0.7696, 0.7559], ["N", 0.2101, 0.9543, 0.7962], ["Ta", 0.4864, 0.6431, 0.9361], ["N", 0.1078, 0.629, 0.8043], ["O", 0.1659, 0.8385, 0.9636]]}, "structure_after_r2scan": {"lattice_angstrom": [[9.228, 5.328, 0.0], [-9.228, 5.328, 0.0], [0.0, 0.0, 44.741]], "sites_fractional": [["Si", 0.9995, 0.4958, 0.6105], ["Si", 0.1651, 0.8356, 0.615], ["Si", 0.998, 0.0016, 0.6111], ["Si", 0.1681, 0.3346, 0.6125], ["Si", 0.333, 0.6682, 0.6147], ["Si", 0.328, 0.1639, 0.6135], ["Si", 0.4985, 0.5009, 0.6127], ["Si", 0.6651, 0.831, 0.6106], ["Si", 0.4994, 0.9994, 0.6119], ["Si", 0.6672, 0.3317, 0.6117], ["Si", 0.8352, 0.663, 0.6131], ["Si", 0.8335, 0.1621, 0.6116], ["C", 0.166, 0.668, 0.5998], ["C", 0.3322, 0.9994, 0.5994], ["C", 0.1667, 0.1672, 0.598], ["C", 0.3343, 0.5027, 0.5988], ["C", 0.4988, 0.8328, 0.5986], ["C", 0.498, 0.3319, 0.6002], ["C", 0.668, 0.6644, 0.599], ["C", 0.8309, 0.9968, 0.5969], ["C", 0.6663, 0.1654, 0.598], ["C", 0.8326, 0.4979, 0.5978], ["C", 0.9992, 0.8325, 0.5993], ["C", 0.9996, 0.3302, 0.5978], ["Si", 0.167, 0.6675, 0.557], ["Si", 0.3326, 0.9996, 0.5567], ["Si", 0.1669, 0.1669, 0.5562], ["Si", 0.3335, 0.5009, 0.5567], ["Si", 0.4994, 0.833, 0.5563], ["Si", 0.499, 0.3327, 0.5568], ["Si", 0.6672, 0.6661, 0.5564], ["Si", 0.8329, 0.9996, 0.5555], ["Si", 0.6668, 0.1664, 0.556], ["Si", 0.8331, 0.4997, 0.5559], ["Si", 1.0, 0.8328, 0.5567], ["Si", 0.9998, 0.3323, 0.556], ["C", 0.1667, 0.5, 0.5423], ["C", 0.3333, 0.8333, 0.5423], ["C", 0.1667, 1.0, 0.5423], ["C", 0.3333, 0.3333, 0.5423], ["C", 0.5, 0.6667, 0.5423], ["C", 0.5, 0.1667, 0.5423], ["C", 0.6667, 0.5, 0.5423], ["C", 0.8333, 0.8333, 0.5423], ["C", 0.6667, 1.0, 0.5423], ["C", 0.8333, 0.3333, 0.5423], ["C", 0.0, 0.6667, 0.5423], ["C", 0.0, 0.1667, 0.5423], ["Si", 0.1667, 0.5, 0.5], ["Si", 0.3333, 0.8333, 0.5], ["Si", 0.1667, 1.0, 0.5], ["Si", 0.3333, 0.3333, 0.5], ["Si", 0.5, 0.6667, 0.5], ["Si", 0.5, 0.1667, 0.5], ["Si", 0.6667, 0.5, 0.5], ["Si", 0.8333, 0.8333, 0.5], ["Si", 0.6667, 1.0, 0.5], ["Si", 0.8333, 0.3333, 0.5], ["Si", 0.0, 0.6667, 0.5], ["Si", 0.0, 0.1667, 0.5], ["C", 0.1667, 0.6667, 0.4859], ["C", 0.3333, 0.0, 0.4859], ["C", 0.1667, 0.1667, 0.4859], ["C", 0.3333, 0.5, 0.4859], ["C", 0.5, 0.8333, 0.4859], ["C", 0.5, 0.3333, 0.4859], ["C", 0.6667, 0.6667, 0.4859], ["C", 0.8333, 0.0, 0.4859], ["C", 0.6667, 0.1667, 0.4859], ["C", 0.8333, 0.5, 0.4859], ["C", 0.0, 0.8333, 0.4859], ["C", 0.0, 0.3333, 0.4859], ["Si", 0.1667, 0.6667, 0.4437], ["Si", 0.3333, 0.0, 0.4437], ["Si", 0.1667, 0.1667, 0.4437], ["Si", 0.3333, 0.5, 0.4437], ["Si", 0.5, 0.8333, 0.4437], ["Si", 0.5, 0.3333, 0.4437], ["Si", 0.6667, 0.6667, 0.4437], ["Si", 0.8333, 0.0, 0.4437], ["Si", 0.6667, 0.1667, 0.4437], ["Si", 0.8333, 0.5, 0.4437], ["Si", 0.0, 0.8333, 0.4437], ["Si", 0.0, 0.3333, 0.4437], ["C", 1.0, 0.5, 0.4297], ["C", 0.1667, 0.8333, 0.4297], ["C", 0.0, 0.0, 0.4297], ["C", 0.1667, 0.3333, 0.4297], ["C", 0.3333, 0.6667, 0.4297], ["C", 0.3333, 0.1667, 0.4297], ["C", 0.5, 0.5, 0.4297], ["C", 0.6667, 0.8333, 0.4297], ["C", 0.5, 1.0, 0.4297], ["C", 0.6667, 0.3333, 0.4297], ["C", 0.8333, 0.6667, 0.4297], ["C", 0.8333, 0.1667, 0.4297], ["Si", 1.0, 0.5, 0.3874], ["Si", 0.1667, 0.8333, 0.3874], ["Si", 0.0, 0.0, 0.3874], ["Si", 0.1667, 0.3333, 0.3874], ["Si", 0.3333, 0.6667, 0.3874], ["Si", 0.3333, 0.1667, 0.3874], ["Si", 0.5, 0.5, 0.3874], ["Si", 0.6667, 0.8333, 0.3874], ["Si", 0.5, 1.0, 0.3874], ["Si", 0.6667, 0.3333, 0.3874], ["Si", 0.8333, 0.6667, 0.3874], ["Si", 0.8333, 0.1667, 0.3874], ["C", 0.1667, 0.6667, 0.3733], ["C", 0.3333, 0.0, 0.3733], ["C", 0.1667, 0.1667, 0.3733], ["C", 0.3333, 0.5, 0.3733], ["C", 0.5, 0.8333, 0.3733], ["C", 0.5, 0.3333, 0.3733], ["C", 0.6667, 0.6667, 0.3733], ["C", 0.8333, 0.0, 0.3733], ["C", 0.6667, 0.1667, 0.3733], ["C", 0.8333, 0.5, 0.3733], ["C", 0.0, 0.8333, 0.3733], ["C", 0.0, 0.3333, 0.3733], ["H", 0.1667, 0.6667, 0.3494], ["H", 0.3333, 0.0, 0.3494], ["H", 0.1667, 0.1667, 0.3494], ["H", 0.3333, 0.5, 0.3494], ["H", 0.5, 0.8333, 0.3494], ["H", 0.5, 0.3333, 0.3494], ["H", 0.6667, 0.6667, 0.3494], ["H", 0.8333, 0.0, 0.3494], ["H", 0.6667, 0.1667, 0.3494], ["H", 0.8333, 0.5, 0.3494], ["H", 0.0, 0.8333, 0.3494], ["H", 0.0, 0.3333, 0.3494], ["Si", 0.9997, 0.5001, 0.9992], ["Si", 0.1667, 0.8334, 0.9994], ["Si", 0.0021, 0.998, 0.9991], ["Si", 0.1645, 0.3316, 0.0008], ["Si", 0.3332, 0.6669, 0.9992], ["Si", 0.3371, 0.1695, 0.0004], ["Si", 0.5002, 0.5014, 0.0011], ["Si", 0.6651, 0.833, 0.0005], ["Si", 0.5005, 0.0025, 0.9992], ["Si", 0.67, 0.3357, 0.0011], ["Si", 0.8326, 0.668, 0.0002], ["Si", 0.8337, 0.1666, 0.0017], ["C", 0.1674, 0.6665, 0.0133], ["C", 0.3343, 0.0014, 0.0136], ["C", 0.1681, 0.1661, 0.0134], ["C", 0.3315, 0.4992, 0.0137], ["C", 0.4989, 0.8346, 0.0136], ["C", 0.5022, 0.3358, 0.0143], ["C", 0.6657, 0.6674, 0.0145], ["C", 0.8348, 0.9995, 0.0138], ["C", 0.6677, 0.167, 0.0142], ["C", 0.8346, 0.5021, 0.0142], ["C", 0.0008, 0.8337, 0.014], ["C", 0.9995, 0.3333, 0.0143], ["Si", 0.1668, 0.6666, 0.0557], ["Si", 0.3335, 0.9999, 0.0559], ["Si", 0.1667, 0.1659, 0.0561], ["Si", 0.3326, 0.4998, 0.0561], ["Si", 0.4993, 0.8336, 0.056], ["Si", 0.5005, 0.334, 0.0564], ["Si", 0.6665, 0.6668, 0.0564], ["Si", 0.8336, 0.9995, 0.0562], ["Si", 0.6667, 0.1664, 0.0564], ["Si", 0.8337, 0.5006, 0.0562], ["Si", 0.0001, 0.8335, 0.0561], ["Si", 0.9998, 0.3335, 0.0564], ["C", 0.1667, 0.5, 0.0702], ["C", 0.3333, 0.8333, 0.0702], ["C", 0.1667, 1.0, 0.0702], ["C", 0.3333, 0.3333, 0.0702], ["C", 0.5, 0.6667, 0.0702], ["C", 0.5, 0.1667, 0.0702], ["C", 0.6667, 0.5, 0.0702], ["C", 0.8333, 0.8333, 0.0702], ["C", 0.6667, 1.0, 0.0702], ["C", 0.8333, 0.3333, 0.0702], ["C", 0.0, 0.6667, 0.0702], ["C", 0.0, 0.1667, 0.0702], ["Si", 0.1667, 0.5, 0.1126], ["Si", 0.3333, 0.8333, 0.1126], ["Si", 0.1667, 1.0, 0.1126], ["Si", 0.3333, 0.3333, 0.1126], ["Si", 0.5, 0.6667, 0.1126], ["Si", 0.5, 0.1667, 0.1126], ["Si", 0.6667, 0.5, 0.1126], ["Si", 0.8333, 0.8333, 0.1126], ["Si", 0.6667, 1.0, 0.1126], ["Si", 0.8333, 0.3333, 0.1126], ["Si", 0.0, 0.6667, 0.1126], ["Si", 0.0, 0.1667, 0.1126], ["C", 0.1667, 0.6667, 0.1266], ["C", 0.3333, 0.0, 0.1266], ["C", 0.1667, 0.1667, 0.1266], ["C", 0.3333, 0.5, 0.1266], ["C", 0.5, 0.8333, 0.1266], ["C", 0.5, 0.3333, 0.1266], ["C", 0.6667, 0.6667, 0.1266], ["C", 0.8333, 0.0, 0.1266], ["C", 0.6667, 0.1667, 0.1266], ["C", 0.8333, 0.5, 0.1266], ["C", 0.0, 0.8333, 0.1266], ["C", 0.0, 0.3333, 0.1266], ["Si", 0.1667, 0.6667, 0.1688], ["Si", 0.3333, 0.0, 0.1688], ["Si", 0.1667, 0.1667, 0.1688], ["Si", 0.3333, 0.5, 0.1688], ["Si", 0.5, 0.8333, 0.1688], ["Si", 0.5, 0.3333, 0.1688], ["Si", 0.6667, 0.6667, 0.1688], ["Si", 0.8333, 0.0, 0.1688], ["Si", 0.6667, 0.1667, 0.1688], ["Si", 0.8333, 0.5, 0.1688], ["Si", 0.0, 0.8333, 0.1688], ["Si", 0.0, 0.3333, 0.1688], ["C", 1.0, 0.5, 0.1828], ["C", 0.1667, 0.8333, 0.1828], ["C", 0.0, 0.0, 0.1828], ["C", 0.1667, 0.3333, 0.1828], ["C", 0.3333, 0.6667, 0.1828], ["C", 0.3333, 0.1667, 0.1828], ["C", 0.5, 0.5, 0.1828], ["C", 0.6667, 0.8333, 0.1828], ["C", 0.5, 1.0, 0.1828], ["C", 0.6667, 0.3333, 0.1828], ["C", 0.8333, 0.6667, 0.1828], ["C", 0.8333, 0.1667, 0.1828], ["Si", 1.0, 0.5, 0.2251], ["Si", 0.1667, 0.8333, 0.2251], ["Si", 0.0, 0.0, 0.2251], ["Si", 0.1667, 0.3333, 0.2251], ["Si", 0.3333, 0.6667, 0.2251], ["Si", 0.3333, 0.1667, 0.2251], ["Si", 0.5, 0.5, 0.2251], ["Si", 0.6667, 0.8333, 0.2251], ["Si", 0.5, 1.0, 0.2251], ["Si", 0.6667, 0.3333, 0.2251], ["Si", 0.8333, 0.6667, 0.2251], ["Si", 0.8333, 0.1667, 0.2251], ["C", 0.1667, 0.6667, 0.2392], ["C", 0.3333, 0.0, 0.2392], ["C", 0.1667, 0.1667, 0.2392], ["C", 0.3333, 0.5, 0.2392], ["C", 0.5, 0.8333, 0.2392], ["C", 0.5, 0.3333, 0.2392], ["C", 0.6667, 0.6667, 0.2392], ["C", 0.8333, 0.0, 0.2392], ["C", 0.6667, 0.1667, 0.2392], ["C", 0.8333, 0.5, 0.2392], ["C", 0.0, 0.8333, 0.2392], ["C", 0.0, 0.3333, 0.2392], ["H", 0.1667, 0.6667, 0.2631], ["H", 0.3333, 0.0, 0.2631], ["H", 0.1667, 0.1667, 0.2631], ["H", 0.3333, 0.5, 0.2631], ["H", 0.5, 0.8333, 0.2631], ["H", 0.5, 0.3333, 0.2631], ["H", 0.6667, 0.6667, 0.2631], ["H", 0.8333, 0.0, 0.2631], ["H", 0.6667, 0.1667, 0.2631], ["H", 0.8333, 0.5, 0.2631], ["H", 0.0, 0.8333, 0.2631], ["H", 0.0, 0.3333, 0.2631], ["O", 0.1725, 0.3421, 0.6482], ["O", 0.367, 0.8209, 0.7444], ["N", 0.3535, 0.187, 0.8337], ["Ta", 0.1999, 0.4815, 0.8134], ["Ta", 0.4884, 0.5549, 0.6897], ["Ta", 0.81, 0.9599, 0.6736], ["O", 0.2949, 0.461, 0.8519], ["O", 0.8368, 0.1547, 0.8528], ["O", 0.1165, 0.5792, 0.903], ["O", 0.9115, 0.825, 0.829], ["O", 0.6234, 0.5739, 0.8414], ["N", 0.6762, 0.3039, 0.755], ["O", 0.3505, 0.6431, 0.7879], ["O", 0.5783, 0.3566, 0.9122], ["N", 0.6401, 0.7359, 0.7075], ["O", 0.3584, 0.1836, 0.9637], ["Ta", 0.6702, 0.1606, 0.6723], ["La", 0.9989, 0.6494, 0.8472], ["O", 0.9919, 0.491, 0.9633], ["O", 0.3473, 0.666, 0.9622], ["O", 0.9413, 0.9001, 0.7536], ["Ta", 0.1448, 0.9636, 0.7561], ["N", 0.8312, 0.68, 0.9622], ["Ta", 0.2663, 0.7806, 0.7824], ["O", 0.4965, 0.8239, 0.9134], ["La", 0.5564, 0.789, 0.7616], ["Ta", 0.1445, 0.0405, 0.6773], ["O", 0.1969, 0.9599, 0.7124], ["La", 0.311, 0.8143, 0.6897], ["O", 0.8295, 0.5594, 0.8069], ["Ta", 0.8971, 0.5349, 0.6776], ["O", 0.3048, 0.15, 0.6505], ["O", 0.6593, 0.683, 0.9143], ["O", 0.7248, 0.0484, 0.7688], ["Ta", 0.8056, 0.7446, 0.7273], ["O", 0.0466, 0.3159, 0.7999], ["Ta", 0.9919, 0.1598, 0.9404], ["O", 0.3337, 0.4062, 0.7964], ["O", 0.5513, 0.1243, 0.8509], ["Ta", 0.352, 0.9974, 0.833], ["O", 0.3247, 0.5419, 0.7053], ["O", 0.0669, 0.2673, 0.9025], ["La", 0.2567, 0.8255, 0.9204], ["O", 0.9544, 0.7595, 0.9072], ["O", 0.925, 0.8929, 0.6972], ["Ta", 0.7248, 0.2155, 0.8708], ["La", 0.0792, 0.3593, 0.6905], ["N", 0.9884, 0.0068, 0.6491], ["O", 0.1477, 0.1823, 0.7005], ["Ta", 0.499, 0.1895, 0.9369], ["O", 0.0714, 0.6068, 0.6977], ["O", 0.6692, 0.3309, 0.9645], ["O", 0.8165, 0.3448, 0.6945], ["O", 0.2309, 0.8606, 0.8608], ["Ta", 0.7448, 0.6842, 0.811], ["O", 0.6789, 0.3255, 0.6488], ["N", 0.9967, 0.0006, 0.9594], ["O", 0.9413, 0.3143, 0.7418], ["O", 0.4976, 0.5143, 0.9641], ["O", 0.3395, 0.6836, 0.6508], ["O", 0.7079, 0.6559, 0.7648], ["O", 0.836, 0.157, 0.9634], ["N", 0.8216, 0.1377, 0.6502], ["Ta", 0.1697, 0.4537, 0.8856], ["Ta", 0.7484, 0.1747, 0.7379], ["O", 0.8093, 0.4159, 0.8722], ["O", 0.8295, 0.5924, 0.7145], ["O", 0.431, 0.8989, 0.81], ["La", 0.4699, 0.3899, 0.8689], ["O", 0.8435, 0.6424, 0.65], ["O", 0.6835, 0.8252, 0.8048], ["N", 0.6571, 0.8344, 0.9616], ["La", 0.9207, 0.5125, 0.7647], ["La", 0.8852, 0.0566, 0.8097], ["O", 0.3538, 0.513, 0.9073], ["O", 0.8304, 0.0016, 0.9163], ["O", 0.1399, 0.309, 0.964], ["N", 0.5411, 0.1185, 0.7082], ["O", 0.1056, 0.0988, 0.7862], ["Ta", 0.6427, 0.9743, 0.9358], ["O", 0.5039, 0.5125, 0.6495], ["O", 0.0774, 0.4693, 0.8503], ["O", 0.5126, 0.4145, 0.7098], ["Ta", 0.3004, 0.2211, 0.795], ["O", 0.6655, 0.8279, 0.6478], ["N", 0.7497, 0.0576, 0.7028], ["Ta", 0.8513, 0.8133, 0.933], ["O", 0.9901, 0.4827, 0.6471], ["O", 0.1661, 0.8533, 0.652], ["La", 0.848, 0.503, 0.9286], ["N", 0.5152, 0.0199, 0.96], ["O", 0.3722, 0.0699, 0.9082], ["Ta", 0.5138, 0.2536, 0.731], ["O", 0.5069, 0.0107, 0.6493], ["N", 0.3472, 0.1633, 0.7565], ["O", 0.6843, 0.1614, 0.9122], ["O", 0.0994, 0.7642, 0.7551], ["N", 0.2297, 0.9447, 0.7958], ["Ta", 0.4892, 0.6428, 0.9362], ["N", 0.1133, 0.6106, 0.8023], ["O", 0.1678, 0.8362, 0.9635]]}, "definitions": "The barrier for holes is the channel's valence edge less the insulator's, and that for electrons is the insulator's conduction edge less the channel's. By our own rule, the glass's valence edge passes over one filled level for every 20 anions, which in oxides usually puts it 0.2 to 0.7 eV under the highest, and with nitrogen can put it further. Its conduction edge passes over up to as many empty levels that are spread over fewer than ten atoms.", "run_times": ["r²SCAN and HSE06 on the channel's crystal (8 atoms): 8 s on 16 vCPUs (Intel Xeon).", "melt, quench and vibrations of the glass with PET-MAD, 6 runs (99 atoms): 1,516 to 1,708 s each on 4 vCPUs (AMD EPYC).", "r²SCAN relaxation of the glass in the DFT code, 6 runs (99 atoms): 224 to 492 s each on 16 vCPUs (AMD EPYC, Intel Xeon).", "levels of the glass in the DFT code, once with HSE06 and twice with dielectric-dependent PBE0, 6 runs (99 atoms): 242 to 679 s each on 16 vCPUs (AMD EPYC, Intel Xeon).", "melt and quench of the insulator on the channel with PET-MAD, 10 runs (269 atoms): 747 to 1,552 s each on 16 vCPUs (AMD EPYC, Intel Xeon).", "r²SCAN relaxation of the stack in the DFT code, 10 runs (365 atoms): 240 to 671 s each on 16 vCPUs (AMD EPYC, Intel Xeon)."]}